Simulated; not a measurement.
{"formula": "K3Tl3MnBr8", "space_group": "R-3m", "property": "band gap", "method": {"name": "HSE06, without phonons or spin–orbit coupling, but for the values that name the coupling", "program": "dft", "known_error": "In our tests on 44 magnetic insulators of 3d metals, HSE06 missed the measured gap, mostly an edge of absorption, by 0.7 eV on average, and was usually too wide."}, "notes": ["The least direct gap is taken within one spin.", "Excitations within a partly filled d shell can absorb light far below this gap.", "That is with the moments along c, and is only an estimate, since a magnet's band edges may be other states in the two methods.", "Coordinates of k are in the reciprocal axes of the conventional cell.", "The remaining notes are on the crystal's structure and ground state.", "r²SCAN+U+rVV10 can choose the wrong magnetic order, or give one to a crystal that really has none."], "caution": "The crystal's structure or ground state is in some doubt; see the notes after the results.", "values": {"band_gap_eV": 4.29, "gap_type": "between opposite spins", "valence_top_at": "zone-boundary point k = (0, 0, 1.5)", "conduction_bottom_at": "zone-boundary point k = (0, 0, 1.5)", "least_direct_gap_eV": 4.31, "least_direct_gap_at": "zone-boundary point k = (0, 0, 1.5)", "band_gap_with_spin_orbit_eV": 4.01, "sizes_of_the_largest_moments_within_atomic_spheres_μB": {"Mn": 4.6}}, "structure": {"cell": {"a": 9.133, "c": 22.776}, "sites": [["K", "9d", 0.5, 0, 0.5], ["Tl", "9e", 0.5, 0, 0], ["Mn", "3b", 0, 0, 0.5], ["Br", "6c", 0, 0, 0.2473], ["Br", "18h", 0.1416, 0.8584, 0.5693]], "relaxed_in": "r²SCAN+U+rVV10 (U = 1.7 eV on Mn)", "starting_structure": "a calculated one from the Alexandria database"}, "ground_state": {"method": "r²SCAN+U+rVV10", "program": "dft", "energy_above_hull_meV_per_atom": 41, "band_gap_eV": 3.81, "band_gap_with_spin_orbit_eV": 3.53, "magnetic_order": "ferromagnetic", "kind_of_order_is_decided_in_this_method": false}, "notes_on_the_results": {"notes": ["The valence top is in the minority spin, and the conduction bottom in the other.", "The gap with spin–orbit coupling is HSE06's, less the 0.28 eV that the coupling takes from the gap in r²SCAN+U+rVV10 on this structure.", "The remaining notes are on the crystal's structure and ground state.", "The magnetic order is undecided, since the lowest states are too close to rank with confidence. The spins lie 9.1 Å or more apart and hardly couple, so they would be paramagnetic at all but the lowest temperatures."]}, "run_times": {"this_property": ["HSE06 single point with band energies (15 atoms, 2×2×2 k-mesh, bands at 3 k-points, spin-polarised): 40 s on 16 vCPUs (Intel Xeon).", "PBEsol+U single point (15 atoms, 9 k-points, spin-polarised): 13 s on 4 vCPUs (Intel Xeon).", "HSE06 single point (15 atoms, 2×2×2 k-mesh, spin-polarised): 21 s on 16 vCPUs (Intel Xeon).", "Together these used 17 vCPU-minutes."]}}